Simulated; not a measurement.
{"formula": "Ca6Au2Ga", "space_group": "Fmmm", "property": "plasma frequency and Fermi velocity", "method": {"name": "r²SCAN", "program": "The DFT code and BoltzTraP2 26.3.1", "known_error": "In our tests on 28 metals, its plasma frequencies missed the measured ones by 13% in the median and were mostly too high, most of all in the magnets Fe and FeSn, at 1.7 and 2.6 times the measured."}, "notes": ["BoltzTraP2 interpolated the bands from 2419 irreducible k-points. The sums over the Fermi surface are at 300 K, without spin–orbit coupling. The plasma frequency is Drude's, unscreened. All electrons are taken to have one mean free path λ, which isn't calculated. Correlations that make electrons heavier are left out."], "structure": {"cell": {"a": 5.192, "b": 13.251, "c": 15.605}, "sites": [["Ca", "8h", 0, 0.3667, 0], ["Ca", "16m", 0, 0.129, 0.1693], ["Au", "8i", 0, 0, 0.3397], ["Ga", "4a", 0, 0, 0]], "relaxed_in": "r²SCAN", "starting_structure": "a calculated one from the Alexandria database"}, "values": {"plasma_frequency_eV": 2.98, "rms_fermi_velocity_1e5_m_per_s": 4.43, "resistivity_times_mean_free_path_1e-16_ohm_m2": 26.9, "lowest_plasma_frequency_eV": 2.22, "highest_plasma_frequency_eV": 3.96, "resistivity_times_mean_free_path_along_best_axis_1e-16_ohm_m2": 17.1, "resistivity_times_mean_free_path_along_worst_axis_1e-16_ohm_m2": 42.4}, "ground_state": {"method": "r²SCAN", "program": "dft", "energy_above_hull_meV_per_atom": 54, "magnetic_order": "none"}, "notes_on_the_results": {"notes": ["The plasma frequency is 3.96 eV along b, 2.47 along c and 2.22 along a, with a root mean square of 2.98. On their own k-mesh, these sums have 0.52 states per eV and atom at the Fermi level.", "The resistivity times λ is 17.1 × 10⁻¹⁶ Ω m² along b, 34.1 along c and 42.4 along a, with a harmonic mean of 26.9."]}, "run_times": {"this_property": ["r²SCAN single point with band energies, 10 runs (9 atoms, 192 k-points): from 11 s (bands at 168 k-points) to 47 s (bands at 1,209 k-points) on 16 vCPUs, summing to 3.6 min.", "BoltzTraP2, band interpolation and Boltzmann transport, 5 runs (9 atoms, 7 bands): from 3 s (70 irreducible k-points) to 32 s (2,419 irreducible k-points) on 4 vCPUs (Intel Xeon), summing to 53 s.", "Together these used 61 vCPU-minutes."]}}